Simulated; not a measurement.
{"formula": "Rb2LiUTe4", "space_group": "P2/m", "property": "magnetic ground state among collinear orders", "method": {"name": "r²SCAN+rVV10", "program": "dft", "known_error": "On compounds of Ce, Yb and the actinides in our tests, it told rightly whether a magnet has a net moment or is an antiferromagnet in 29 of 41, and gave moments to 30 of 43 that have no magnetic order. Its competing phases and elements may have used any of our builds. Put on one zero, their energies agreed within 0.13 meV per atom in nine of ten, but about one magnetic run in fifty ended in another state."}, "notes": ["The moments are spins alone, and a site's is that within a sphere whose radius is about 0.4 of its atom's shortest bond.", "A label such as Te1 counts that element's sites, in the structure's order.", "The values with spin–orbit coupling rest on a further run, with no atom moved and the spins started along c. All the others leave it out. A small change in an actinide's spin doesn't show that the coupling matters little.", "A partly filled 5f shell has several states in r²SCAN, and a calculation can end in one that is up to 0.1 eV per atom above the lowest, with another gap and another ranking of the magnetic orders.", "The moments on uranium are the spins alone, without the orbital moment, which opposes the spin and is usually as large or larger. The real moments on uranium, and their order, may be quite different, or they may vanish.", "The fillings of the 5f orbitals in these states weren't compared, so some of the difference between them may not be a coupling of the spins."], "caution": "Some of these results are doubtful; see the notes after them.", "structure": {"cell": {"a": 7.592, "b": 4.564, "c": 8.712, "beta": 107.35}, "sites": [["Rb", "1a", 0, 0, 0], ["Rb", "1e", 0.5, 0.5, 0], ["Li", "1f", 0, 0.5, 0.5], ["U", "1g", 0.5, 0, 0.5], ["Te", "2m", 0.2448, 0, 0.6937], ["Te", "2n", 0.2717, 0.5, 0.3051]], "relaxed_in": "r²SCAN+rVV10", "starting_structure": "a calculated one from the Alexandria database"}, "values": {"magnetic_order": "antiferromagnetic", "kind_of_order_is_decided_in_this_method": true, "net_moment_μB_per_formula_unit": 0.0, "site_moments_μB": {"U": [1.72, -1.72], "Te1": [0.11, -0.11]}, "with_spin_orbit": {"sizes_of_spin_moments_μB": {"U": 1.55}}, "without_it_on_the_same_k_points": {"sizes_of_spin_moments_μB": {"U": 1.72}}, "list_of_orders": [{"order": "the ground state's order (spins opposed in all of the U–U pairs at 4.57 Å, none at 7.60 Å and none at 8.70 Å)", "energy_meV_per_magnetic_atom": -24}, {"order": "spins opposed in all of the U–U pairs at 4.57 Å, none at 7.60 Å and all at 8.70 Å", "energy_meV_per_magnetic_atom": -24}, {"order": "spins opposed in all of the U–U pairs at 4.57 Å, all at 7.60 Å and none at 8.70 Å", "energy_meV_per_magnetic_atom": -16.8}, {"order": "spins opposed in all of the U–U pairs at 4.57 Å, all at 7.60 Å and all at 8.70 Å", "energy_meV_per_magnetic_atom": -15.6}, {"order": "parallel spins", "energy_meV_per_magnetic_atom": 0}]}, "ground_state": {"method": "r²SCAN+rVV10", "program": "dft", "energy_above_hull_meV_per_atom": 90}, "notes_on_the_results": {"notes": ["By their coarse meshes of k-points, the list's energies can be several meV off.", "Spins are opposed in all of the U–U pairs at 4.56 Å. The spins form alternating (010) layers, 4.6 Å apart.", "This is the lowest state found from nine collinear starts. The list's distances and energies, per U, are from rougher runs with fewer k-points, on the structure relaxed from parallel spins. With the two compared states relaxed and with the full k-points, this state lies 25 meV per U below parallel spins. The list leaves out further states, from −8.7 up.", "In r²SCAN+rVV10, a gap as narrow as this crystal's is often half the real one, or less."]}}